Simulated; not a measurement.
{"formula": "Ca2Pt2ZnAl", "space_group": "Ibam", "property": "surface energy and work function", "of": {"face": "(1 1 0)", "terminations": ["Pt, with Ca at 0.28 Å beneath it as cut", "Pt, with Ca at 0.51 Å beneath it as cut"]}, "method": {"name": "r²SCAN on a slab", "program": "dft", "known_error": "In our r²SCAN tests, work functions were 0.2 eV too low on average and up to 0.7 (37 faces of 16 crystals), and five elements' mean surface energies within 21% of measurement; compounds' are untested."}, "notes": ["The surface stress is rough: in our test on one face of a metal, it went from 0.8 to 1.9 N/m with the mesh and the thickness.", "The cut breaks 8.8 Ca–Pt (3.11 to 3.17 Å), 4.4 Ca–Al (3.24 Å), 4.4 Ca–Ca (3.66 Å), 4.4 Ca–Zn (3.20 Å), 4.4 Pt–Al (2.50 Å), 4.4 Pt–Zn (2.59 Å) and 4.4 Zn–Al (2.98 Å) bonds per nm², for the two new faces together.", "The slab's two sides differ, so its energy and stress are their means, and any pair of numbers is in the order of the terminations.", "The slab is bare and stoichiometric. A learned potential (PET-OMat) chose its cut and starting positions, from which r²SCAN relaxed it, with its middle held. A reconstruction may have been missed, and no other thickness was tried.", "The values leave out spin–orbit coupling."], "values": {"mean_surface_energy_J_per_m2": 0.99, "work_function_eV": [3.52, 3.52], "mean_tensile_surface_stress_averaged_over_directions_N_per_m": 0.8, "outer_atoms_move_out_from_slab_middle_A": [{"Pt": -0.27}, {"Pt": -0.37}]}, "structure": {"cell": {"a": 5.958, "b": 13.931, "c": 5.998}, "sites": [["Ca", "8j", 0.2424, 0.174, 0], ["Pt", "8j", 0.2371, 0.3979, 0], ["Zn", "4a", 0, 0, 0.25], ["Al", "4b", 0.5, 0, 0.25]], "relaxed_in": "r²SCAN", "starting_structure": "a calculated one from the Alexandria database", "slab": {"atoms": 24, "thickness_A": 11.0, "surface_cell": {"a": 6.0, "b": 8.15, "gamma": 111.6}}}, "ground_state": {"method": "r²SCAN", "program": "dft", "energy_above_hull_meV_per_atom": 29, "magnetic_order": "none"}, "notes_on_the_results": {"notes": ["Another cut of this face gives 1.08 J/m², as the mean of its two sides."]}, "run_times": {"this_property": ["The learned potential PET-OMat, first guess at the structure, which DFT may not use (12 atoms): 13 s on 4 vCPUs (AMD EPYC).", "The learned potential PET-OMat, screening and relaxations of candidate slabs, 3 runs (at most 112 atoms): from 31 s (1 face) to 3.5 min (13 faces) on 16 vCPUs, summing to 4.9 min.", "r²SCAN relaxation in a fixed cell, 4 runs (cell with vacuum): from 41 s (24 atoms, 49 k-points, 4 steps) to 2.6 min (48 atoms, 20 k-points, 5 steps) on 16 vCPUs (Intel Xeon), summing to 6.1 min.", "r²SCAN single point, 8 runs: from 31 s (12 atoms, 10×10×10 k-mesh) to 2.9 min (48 atoms, 35 k-points, cell with vacuum) on 16 vCPUs (Intel Xeon), summing to 11 min.", "Together these used 5.8 vCPU-hours.", "These runs were for 4 cuts of its faces together."]}}